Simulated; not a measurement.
{"formula": "Ni6SiAs", "space_group": "P4/mmm", "property": "optical response and colour of a metal", "method": {"name": "r²SCAN", "program": "dft", "known_error": "In our tests on 21 metals, its reflectance near 633 nm missed the measured one by 4 percentage points in the median, but by 19 to 28 in copper, TiN and AuAl₂, and in an earlier test by 38 in VN."}, "notes": ["The spectrum is that of independent particles, without local fields or spin–orbit coupling. The free electrons' damping isn't calculated, but taken as 0.1 eV. The transitions between bands are smeared by 0.1 eV, and their lifetimes, which would smooth peaks and dips, are left out.", "A reflectance is a flat surface's at normal incidence, and the colour is that of its mirror reflection in daylight. They and ε are means over polarisations. The film is free-standing and has that mean ε, and the sunlight is AM1.5G. The sphere is far smaller than the wavelength, and a value for a range is a mean over photon energy.", "The lowest plasmon is taken as the first energy at which ε₁ rises through zero with an ε₂ under 2, or under 5 if that zero is sharp. The strongest peak of energy loss can lie far higher. Over 8 eV ε₁ often grazes zero, so the plasmon can be many eV wide, and another zero could have counted. Its energy hasn't been tested against measurement."], "structure": {"cell": {"a": 3.504, "c": 7.03}, "sites": [["Ni", "1a", 0, 0, 0], ["Ni", "1b", 0, 0, 0.5], ["Ni", "4i", 0, 0.5, 0.2427], ["Si", "1c", 0.5, 0.5, 0], ["As", "1d", 0.5, 0.5, 0.5]], "relaxed_in": "r²SCAN", "starting_structure": "a calculated one, made by putting other elements into a structure from the Materials Project or the Crystallography Open Database and relaxing it with the learned potential PET-OMat"}, "values": {"unscreened_plasma_energy_of_free_electrons_eV": 2.92, "least_unscreened_plasma_energy_over_polarisations_eV": 2.62, "polarisation_of_plasmon_and_onset": "across c", "lowest_plasmon_eV": 19.74, "interband_onset_eV": null, "reflectance_percent": {"450 nm": 57, "550 nm": 67, "633 nm": 70, "650 nm": 70}, "permittivity_at_633_nm": {"ε1": -14, "ε2": 29}, "interband_ε2": {"0.5 eV": 38, "0.75 eV": 25, "1 eV": 40, "1.25 eV": 53, "1.5 eV": 58, "2 eV": 27, "3 eV": 9.7, "5 eV": 9.6}, "plasmonic_quality_−ε1/ε2_at_633_nm": 0.49, "colour_CIELAB": {"L*": 85, "a*": -1, "b*": 8, "C*": 8}, "sunlight_absorbed_by_an_opaque_piece_percent": 37, "daylight_through_a_10_nm_film_percent": 19, "width_of_hyperbolic_range_eV": 0.0, "absorption_of_a_small_sphere_in_water_um2_per_um3": {"400 to 700 nm": 17, "700 to 1350 nm": 2.3}, "mean_interband_ε2_from_800_to_2500_nm": 42}, "ground_state": {"method": "r²SCAN", "program": "dft", "energy_above_hull_meV_per_atom": 35, "magnetic_order": "none"}, "notes_on_the_results": {"notes": ["The free electrons' plasma energy is 2.92 eV (3.1 across c and 2.6 along c). The plasmon is given for light polarised across c, where the crystal conducts best. That polarisation's ε₁ first rises through zero at 0.40 eV, but with an ε₂ of 45 that is too damped to count as a plasmon. The lowest zero that is sharp, or has little loss, is the plasmon at 19.74 eV.", "Up to 8 eV, the mean ε₂ of the transitions between bands has local peaks of 64 at 1.4 eV and 12 at 4.4 eV. For light polarised across c, the ε₂ of the transitions between bands is already over 1 at 0.3 eV, the lowest energy that is looked at, so no onset is given. A clear window, in which it stays under 1 just above the plasmon, is looked for only where the plasmon lies under 5 eV.", "Between 0.5 and 5 eV, a small sphere of it in water absorbs with its most prominent peak at 3.76 eV, where its cross-section for each volume is 41 μm² per μm³ and ε is 0.07 + 7.6i for the polarisation that absorbs most. The sphere's plasmon needs ε₁ near −3.5 and a small ε₂.", "From 5.25 eV to 5.67 eV, ε₁ is negative for one polarisation and positive for another, and that is the widest of several such stretches. But to count as hyperbolic it has to be larger in size than ε₂ in both, and no such range is 0.05 eV wide. Within that stretch it comes nearest at 5.52 eV, where ε is 0.49 + 8.5i across c and −0.61 + 8.3i along c."]}, "run_times": {"this_property": ["r²SCAN single point with independent-particle optics (8 atoms, 648 k-points, 324-point k-mesh for the optics, 125 bands, k·p interpolation between the k-points): 74 s on 4 vCPUs (AMD EPYC)."]}}